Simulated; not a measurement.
{"formula": "ZrS1.256O0.744", "space_group": "P-3m1", "property": "random alloy", "of": {"alloy": "Zr(S1-xOx)2", "x": 0.372}, "method": {"name": "r²SCAN+rVV10 on a special quasirandom cell of 117 atoms, at 0 K and without the entropy of mixing; the gap is HSE06's without spin–orbit coupling, self-consistent on one k-point, plus what a dense mesh adds in the end members, and with degenerate band edges averaged", "program": "The DFT code, and icet 4.0 for the arrangement", "known_error": "In our tests on 150 semiconductors to which it gave 1 to 4 eV, HSE06 missed the measured gap by 0.3 eV on average, and was up to about 1 eV too narrow in ionic ones."}, "notes": ["The distances are means over each shared site's 3 nearest atoms in the structure that is given, and leave out any bond that the cell has formed since.", "Our list of phases has no other structure of this formula, so none was compared."], "caution": "Some of these results are doubtful; see the notes after them.", "structure": {"cell": {"a": 3.504, "c": 5.935}, "sites": [["Zr", "1a", 0, 0, 0], [{"S": 0.628, "O": 0.372}, "2d", "1/3", "2/3", 0.2108]], "relaxed_in": "r²SCAN+rVV10", "starting_structure": "one between the relaxed ZrS2 and ZrO2, both begun in the structure of ZrS2, which is a calculated one from the Materials Project"}, "values": {"band_gap_eV": 2.36, "band_gap_with_spin_orbit_eV": 2.35, "gap_type": null, "bowing_at_this_x_eV": null, "end_members_gaps_in_this_structure_eV": {"ZrS2": 1.67, "ZrO2": 5.53}, "mixing_energy_meV_per_atom": 27.0, "interaction_parameter_eV_per_shared_site": 0.173, "formation_energy_eV_per_atom": -2.398, "density_g_per_cm3": 3.78, "volume_Å3_per_atom": 21.01, "volume_above_vegards_law_percent": 9.3, "mean_lengths_of_the_given_structures_bonds_Å": {"Zr–S": 2.57, "Zr–O": 2.11}}, "ground_state": {"method": "r²SCAN+rVV10", "program": "dft", "energy_above_hull_meV_per_atom": 178}, "notes_on_the_results": {"notes": ["The cell didn't keep the structure that is given, since its atoms lie 0.35 Å (rms) from their sites, so its values are those of a distorted form.", "The valence top has only 43% of its weight at Γ and the conduction bottom has only 30% of its weight at L, unlike an end member's, so the gap counts as neither direct nor indirect. It may be narrower in a larger cell.", "The bowing has no value, since a band edge is unlike the end members'. Taken as they stand, the gaps would give 4.72 eV.", "That figure is of the gap from Γ to L, which is 1.69 eV in ZrS2 and 6.46 in ZrO2.", "Among measured and predicted phases the hull is of ZrOS (P2_13) and ZrS2 (P-3m1), and lies 151 meV per atom below the end members in this structure, from which the mixing energy is taken.", "The structure is the supercell's average, in ZrS2's symmetry, and the atoms lie up to 0.70 Å from its sites. A learned potential took the relaxation's first steps, and DFT finished it.", "The formation energy is relative to ω-Zr (lower in r²SCAN+rVV10 than its usual form), orthorhombic S₈ and O₂ molecules."]}, "run_times": {"this_property": ["r²SCAN+rVV10 single point, 5 runs (3 atoms): from 5 s (144 k-points, spin-polarised) to 8 s (312 k-points) on 4 vCPUs (AMD EPYC), summing to 32 s.", "r²SCAN+rVV10 relaxation, 6 runs (3 atoms): from 7 s (144 k-points, 7 steps) to 9 s (240 k-points, 7 steps) on 4 vCPUs (AMD EPYC), summing to 48 s.", "r²SCAN+rVV10 relaxation (117 atoms, 2×2×2 k-mesh, 7 steps): 2.8 min on 16 vCPUs (AMD EPYC).", "r²SCAN+rVV10 single point with band energies, 7 runs (3 atoms): from 4 s (240 k-points, bands at 32 k-points) to 7 s (240 k-points, bands at 194 k-points) on 4 vCPUs (AMD EPYC), summing to 40 s.", "r²SCAN+rVV10 single point with band energies (117 atoms, 1 k-point, bands at 29 k-points): 2.9 min on 16 vCPUs (AMD EPYC).", "The learned potential PET-MAD, first guess at the structure, which DFT may not use (3 atoms): 9 s on 4 vCPUs (AMD EPYC).", "The learned potential PET-MAD, relaxations of the shaken end members, with the choice of their supercell (117 atoms): 48 s on 4 vCPUs (Intel Xeon).", "HSE06 single point with band energies, 4 runs (3 atoms, bands at 10 k-points): from 7 s (144 k-points) to 12 s (288 k-points) on 16 vCPUs (AMD EPYC), summing to 40 s.", "icet and the learned potential PET-MAD, search for a special quasirandom structure, and its relaxation to start DFT from (117 atoms): 1.9 min on 4 vCPUs (Intel Xeon).", "r²SCAN+rVV10+SOC single point with band energies, 2 runs (3 atoms, 39 k-points, bands at 10 k-points): 8 to 10 s each on 4 vCPUs (AMD EPYC).", "HSE06 single point with unfolded bands (117 atoms, 1 k-point, bands at 9 k-points): 67 min on 32 vCPUs (AMD EPYC).", "Together these used 38 vCPU-hours.", "Its runs, timed or not, include those on its pure end members."]}}